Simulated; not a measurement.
{"formula": "Mg2BrCl3", "space_group": "R-3m", "property": "self-trapping of a carrier as a small polaron", "of": {"carrier": "electron"}, "method": {"name": "r²SCAN+rVV10 supercell at one k-point, searched from several distortions in PBEsol, with the carrier's self-interaction avoided by taking its energy from an orbital of the distorted, neutral cell and its forces from a run with a twentieth of it, and corrected for the cell's size", "program": "VASP 6.6.1, with our DFT code for the permittivities, and pydefect 0.10.1 for the correction", "known_error": "In 34 cases in oxides and halides, of which only three were free holes, it agreed with measurement on whether a carrier traps itself."}, "notes": ["A starting distortion around a single atom was calculated for Mg, and for no other element.", "The remaining notes are on the crystal's structure and ground state.", "The gap of a halide in r²SCAN+rVV10 is typically 25 to 35% too narrow, by our tests."], "structure": {"cell": {"a": 7.346, "c": 18.01}, "sites": [["Mg", "3a", 0, 0, 0], ["Mg", "9e", 0.5, 0, 0], ["Br", "6c", 0, 0, 0.2459], ["Cl", "18h", 0.1657, 0.8343, 0.5921]], "relaxed_in": "r²SCAN+rVV10", "starting_structure": "a calculated one from the Alexandria database"}, "values": {"trapping_energy_eV": 0.0}, "ground_state": {"method": "r²SCAN+rVV10", "program": "our DFT code", "energy_above_hull_meV_per_atom": 5, "magnetic_order": "none"}, "notes_on_the_results": {"notes": ["The supercell has 48 atoms, and its images lie 10.4 Å apart. In that cell, at one mean-value k-point, away from Γ, VASP relaxed three starting distortions with PBEsol, and then with r²SCAN+rVV10 the two lowest that stayed localised. In r²SCAN+rVV10, at that k-point, the undistorted cell's lowest empty orbital is 48% on Cl, 35% on Mg and 17% on Br, counting only what lies within spheres about the atoms, which would miss much of it if it is s-like. The electron's level is the energy of the lowest empty orbital of the distorted, neutral cell.", "A localised electron is only metastable, and costs 0.02 eV more than a free one at the conduction-band bottom. So the trapping energy is given as 0, though that cost is within this method's error. Its level lies 1.46 eV below that edge, and the distortion costs 1.48 eV.", "46% of its orbital is on one Mg, with 50% in all on six Cl nearby. The Mg's 6 bonds to Cl, of 2.52 Å, lengthen by between 0.22 and 0.33 Å.", "These energies already include pydefect's correction for the cell's small size, mostly for the ions' polarisation beyond it. It lowers the electron's energy by 0.32 eV and deepens its level by 0.61 eV, but those parts depend on the supercell, and only the totals belong to the crystal. The correction uses a high-frequency permittivity of 2.7 to 2.9 by axis, and a static permittivity of 3.5 to 6.3 by axis."]}, "run_times": {"this_property": ["Our DFT code, r²SCAN single point, 2 runs (12 atoms): 6 s (3×3×3 k-mesh) and 7 s (5×5×5 k-mesh) on 4 vCPUs.", "Our DFT code, r²SCAN single point with band energies, 2 runs (12 atoms, 3×3×3 k-mesh): 6 s (bands at 3 k-points) and 8 s (bands at 32 k-points) on 4 vCPUs (AMD EPYC).", "Our DFT code, r²SCAN DFPT Γ-point phonons, permittivity and Born charges with their ground state (12 atoms, 3×3×3 k-mesh, further k-points of its own for the field's response): 21 s on 16 vCPUs (Intel Xeon).", "pydefect, finite-size charge corrections, 5 runs: 2 to 3 s each on 4 vCPUs, summing to 13 s."]}}